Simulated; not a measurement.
{"formula": "BaPtGa4", "space_group": "Cmcm", "property": "Bader charges", "method": {"name": "r²SCAN, with Bader's analysis of the density", "program": "our DFT code", "known_error": "In our tests on over 100 crystals, our DFT code's and VASP's mean charges of an element differed by 0.01 e in the median, and by about 0.3 e at most, in perchlorates, where our DFT code's match a calculation with all the electrons."}, "notes": ["Sites are numbered by element in the order of the structure's list, and are given only where an element's atoms differ by 0.05 e or more.", "A Bader charge is not an oxidation state: in a salt it's usually smaller, and in an alloy it also counts how the atoms share the space.", "Our own script averages the atoms' charges, and gives any maximum of the density on a bond between two like atoms of a non-metal or metalloid to those atoms.", "Electrons between the atoms, as in an electride, count as an atom's unless the density has a maximum there.", "The values leave out spin–orbit coupling."], "structure": {"cell": {"a": 4.417, "b": 16.788, "c": 6.863}, "sites": [["Ba", "4c", 0, 0.3824, 0.25], ["Pt", "4c", 0, 0.7192, 0.25], ["Ga", "4a", 0, 0, 0], ["Ga", "4c", 0, 0.5718, 0.25], ["Ga", "8f", 0, 0.1903, 0.0553]], "relaxed_in": "r²SCAN", "starting_structure": "a calculated one from the Alexandria database"}, "values": {"mean_charges_e": {"Ba": 1.14, "Pt": -1.41, "Ga": 0.07}, "charges_of_unlike_sites_e": {"Ga1": -0.33, "Ga2": 0.04, "Ga3": 0.28}, "mean_basin_volumes_Å3": {"Ba": 24.4, "Pt": 24.1, "Ga": 19.7}}, "ground_state": {"method": "r²SCAN", "program": "our DFT code", "energy_above_hull_meV_per_atom": 116, "magnetic_order": "none"}, "run_times": {"this_property": ["Our DFT code, r²SCAN single point with Bader charges (12 atoms, 360 k-points): 17 s on 16 vCPUs (Intel Xeon)."]}}